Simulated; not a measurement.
{"formula": "Nb6Zn6N", "space_group": "Fd-3m", "property": "electric field gradients and quadrupole couplings", "method": {"name": "r²SCAN", "program": "dft", "known_error": "In our tests on 74 crystals, 83 quadrupole couplings of various elements lay typically 10% from the measured ones, and within 25% four times in five, though small ones can be far off."}, "notes": ["The gradients are for atoms at rest. Vzz is the tensor's principal value of largest size. A coupling is the size of eQVzz/h, for the isotope's tabulated quadrupole moment Q (Stone, IAEA, INDC(NDS)-0833, 2021). A site's number counts its element's sites in the structure's order."], "caution": "Some of these results are doubtful; see the notes after them.", "structure": {"origin_choice": 2, "cell": {"a": 11.49}, "sites": [["Nb", "48f", 0.4348, 0.125, 0.125], ["Zn", "16c", 0, 0, 0], ["Zn", "32e", 0.2073, 0.2073, 0.2073], ["N", "8b", 0.375, 0.375, 0.375]], "relaxed_in": "r²SCAN", "starting_structure": "a guess, made by putting other elements into another crystal's structure, and relaxing or resizing it with learned potentials"}, "values": {"sites": {"Nb": {"Vzz_1e21_V_per_m2": 2.13, "asymmetry": 0.23, "Vzz_axis": "along ⟨110⟩", "isotope": "93Nb", "quadrupole_coupling_size_MHz": 16.5, "highest_NQR_line_MHz": 2.74}, "Zn1": {"Vzz_1e21_V_per_m2": 2.78, "asymmetry": 0.0, "isotope": "67Zn", "quadrupole_coupling_size_MHz": 8.2, "highest_NQR_line_MHz": 2.46}, "Zn2": {"Vzz_1e21_V_per_m2": 1.42, "asymmetry": 0.0, "isotope": "67Zn", "quadrupole_coupling_size_MHz": 4.18, "highest_NQR_line_MHz": 1.25}, "N": {"Vzz_1e21_V_per_m2": 0.0}}}, "ground_state": {"method": "r²SCAN", "program": "dft", "energy_above_hull_meV_per_atom": 0, "magnetic_order": "none"}, "notes_on_the_results": {"notes": ["At Nb, a coarser mesh of k-points changes the gradient by 9%.", "By Löwdin's projections, Nb's d orbitals hold 4.51 electrons, and dxy + dx²−y² − (dxz + dyz)/2 − dz² is +0.02, with z along the axis of Vzz. These counts move charge from anions to cations, so they compare only between sites with like neighbours, and to about 0.03 electron. A positive imbalance makes Vzz more positive, but uneven p orbitals, which aren't counted, often outweigh it.", "At Zn1 and Zn2, a coarser mesh of k-points may change the gradient by up to a quarter, or by 0.04 × 10²¹ V/m² where it is small."]}, "run_times": {"this_property": ["r²SCAN single point with electric field gradients (26 atoms, 7×7×7 k-mesh): 21 s on 16 vCPUs (Intel Xeon).", "r²SCAN single point with electric field gradients (26 atoms, 5×5×5 k-mesh): 31 s on 4 vCPUs (Intel Xeon).", "r²SCAN single point (26 atoms, 6×6×6 k-mesh): 60 s on 4 vCPUs (Intel Xeon).", "Together these used 12 vCPU-minutes."]}}